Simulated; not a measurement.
{"formula": "Sc6IrAl5", "space_group": "Cmmm", "property": "plasma frequency and Fermi velocity", "method": {"name": "r²SCAN", "program": "The DFT code and BoltzTraP2 26.3.1", "known_error": "In our tests on 28 metals, its plasma frequencies missed the measured ones by 13% in the median and were mostly too high, most of all in the magnets Fe and FeSn, at 1.7 and 2.6 times the measured."}, "notes": ["BoltzTraP2 interpolated the bands from 168 irreducible k-points. The sums over the Fermi surface are at 300 K, without spin–orbit coupling. The plasma frequency is Drude's, unscreened. All electrons are taken to have one mean free path λ, which isn't calculated. Correlations that make electrons heavier are left out."], "values": {"plasma_frequency_eV": 1.94, "rms_fermi_velocity_1e5_m_per_s": 2.88, "resistivity_times_mean_free_path_1e-16_ohm_m2": 39.4, "lowest_plasma_frequency_eV": 1.82, "highest_plasma_frequency_eV": 2.02, "resistivity_times_mean_free_path_along_best_axis_1e-16_ohm_m2": 37.1, "resistivity_times_mean_free_path_along_worst_axis_1e-16_ohm_m2": 43.4}, "structure": {"cell": {"a": 4.744, "b": 14.216, "c": 6.64}, "sites": [["Sc", "4k", 0, 0, 0.2454], ["Sc", "8n", 0, 0.3379, 0.2453], ["Ir", "2b", 0.5, 0, 0], ["Al", "2c", 0.5, 0, 0.5], ["Al", "4i", 0, 0.1684, 0], ["Al", "4j", 0, 0.1706, 0.5]], "relaxed_in": "r²SCAN", "starting_structure": "a calculated one from the Alexandria database"}, "ground_state": {"method": "r²SCAN", "program": "dft", "energy_above_hull_meV_per_atom": 45, "magnetic_order": "none"}, "notes_on_the_results": {"notes": ["The plasma frequency is 2.02 eV along c, 1.97 along a and 1.82 along b, with a root mean square of 1.94. On their own k-mesh, these sums have 0.32 states per eV and atom at the Fermi level.", "The resistivity times λ is 37.1 × 10⁻¹⁶ Ω m² along c, 38.4 along a and 43.4 along b, with a harmonic mean of 39.4."]}, "run_times": {"this_property": ["r²SCAN single point with band energies, 3 runs (12 atoms, 192 k-points): from 9 s (bands at 70 k-points) to 17 s (bands at 320 k-points) on 16 vCPUs (AMD EPYC), summing to 38 s.", "BoltzTraP2, band interpolation and Boltzmann transport, 2 runs (12 atoms, 6 bands): 2 s (70 irreducible k-points) and 3 s (168 irreducible k-points) on 4 vCPUs (AMD EPYC).", "Together these used 10 vCPU-minutes."]}}